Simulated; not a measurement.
{"formula": "Sc3Br7Cl", "space_group": "Cm", "property": "plasma frequency and Fermi velocity", "method": {"name": "r²SCAN+rVV10", "program": "The DFT code and BoltzTraP2 26.3.1", "known_error": "In our tests on 28 metals, its plasma frequencies missed the measured ones by 13% in the median and were mostly too high, most of all in the magnets Fe and FeSn, at 1.7 and 2.6 times the measured."}, "notes": ["BoltzTraP2 interpolated the bands from 1386 irreducible k-points. The sums over the Fermi surface are at 300 K, without spin–orbit coupling. The plasma frequency is Drude's, unscreened. All electrons are taken to have one mean free path λ, which isn't calculated. Correlations that make electrons heavier are left out.", "These are the figures of the magnetic order that is given, and can change much with that order.", "The remaining notes are on the crystal's structure and ground state.", "Without a U, r²SCAN+rVV10 can turn an insulating oxide or halide with moments into a metal.", "r²SCAN+rVV10 can give a metal moments that are too large, or that the real one lacks, and can choose the wrong order."], "caution": "Some of these results are doubtful; see the notes after them.", "values": {"plasma_frequency_eV": 1.35, "rms_fermi_velocity_1e5_m_per_s": 2.22, "resistivity_times_mean_free_path_1e-16_ohm_m2": 62.1, "lowest_plasma_frequency_eV": 0.08, "highest_plasma_frequency_eV": 1.68, "resistivity_times_mean_free_path_along_best_axis_1e-16_ohm_m2": 41.1, "resistivity_times_mean_free_path_along_worst_axis_1e-16_ohm_m2": null, "spin_polarisation_of_current_percent": 100}, "structure": {"cell": {"a": 13.114, "b": 7.582, "c": 9.049, "beta": 136.52}, "sites": [["Sc", "2a", 0, 0, 0], ["Sc", "4b", 0.2471, 0.2482, -0.0017], ["Br", "2a", 0.4504, 0, 0.2404], ["Br", "2a", 0.5462, 0, 0.7574], ["Br", "2a", 0.9604, 0, 0.257], ["Br", "4b", 0.206, 0.2466, 0.2448], ["Br", "4b", 0.292, 0.2544, 0.7556], ["Cl", "2a", 0.0497, 0, 0.7695]], "relaxed_in": "r²SCAN+rVV10", "starting_structure": "a calculated one from the Alexandria database"}, "ground_state": {"method": "r²SCAN+rVV10", "program": "dft", "energy_above_hull_meV_per_atom": 19, "magnetic_order": "ferromagnetic", "kind_of_order_is_decided_in_this_method": false}, "notes_on_the_results": {"notes": ["The plasma frequency is 1.68 eV along a, 1.62 along b and 0.08 normal to the ab plane, with a root mean square of 1.35.", "The resistivity times λ is 41.1 × 10⁻¹⁶ Ω m² along a, 41.8 along b and 16000 normal to the ab plane, with a harmonic mean of 62.1. A product of over 999 isn't given as a value, since it is only rough, and the k-mesh's noise can make it far too low.", "The mean plasma frequency is 1.35 eV for the majority spin and 0.00 eV for the minority spin, which add in squares. In these sums the two spins have 0.40 and 0.00 states per eV and atom. With one relaxation time, the current's spin polarisation is 100%, in favour of the majority spin.", "A plasma frequency under 0.2 eV may be mostly the k-mesh's noise.", "The remaining notes are on the crystal's structure and ground state.", "The magnetic order is undecided, since the lowest states are too close to rank with confidence.", "The ground state's Fermi level lies about 0.2 eV above a gap of about 2.6 eV, with 1 electron between them for every 11 atoms."]}, "run_times": {"this_property": ["r²SCAN+rVV10 single point with band energies, 7 runs (11 atoms, 288 k-points, spin-polarised): from 45 s (bands at 511 k-points) to 2.6 min (bands at 1,386 k-points) on 16 vCPUs, summing to 9.1 min.", "BoltzTraP2, band interpolation and Boltzmann transport, 4 runs (11 atoms, 6 bands): from 2 s (70 irreducible k-points) to 12 s (1,386 irreducible k-points) on 4 vCPUs (AMD EPYC), summing to 19 s.", "Together these used 2.5 vCPU-hours."]}}